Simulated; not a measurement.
{"formula": "AuAlTe2", "space_group": "Ibam", "property": "lattice thermal conductivity", "of": {"temperature_K": 600}, "method": {"name": "the phonons' Boltzmann equation with three-phonon, four-phonon and isotope scattering, and wave-like tunnelling between branches, on forces from r²SCAN+rVV10", "program": "The DFT code, phono3py 4.13 and FourPhonon 1.3, with our own scripts for the force constants", "known_error": "In our tests near 300 K, some in PBEsol, crystals that were too anharmonic for this method or had imaginary modes came out at 0.3 to 4 times the measured value."}, "notes": ["The crystal is taken as perfectly ordered, and any mixing of its elements on one kind of site, as in a solid solution, would usually lower the conductivity, and greatly if their masses differ widely.", "Wavevectors q are in the reciprocal axes of the conventional cell.", "The values leave out spin–orbit coupling.", "The remaining notes are on the crystal's structure and ground state.", "Without spin–orbit coupling, a narrow gap in r²SCAN+rVV10 of a compound of Sb, Te, Hg or Tl can be too wide as well as too narrow."], "caution": "Some of these results are doubtful; see the notes after them.", "values": {"conductivity_W_per_m_K": null}, "structure": {"cell": {"a": 7.119, "b": 9.928, "c": 6.623}, "sites": [["Au", "4c", 0, 0, 0], ["Al", "4b", 0.5, 0, 0.25], ["Te", "8j", 0.2004, 0.3496, 0]], "relaxed_in": "r²SCAN+rVV10", "starting_structure": "a calculated one from the Open Quantum Materials Database"}, "ground_state": {"method": "r²SCAN+rVV10", "program": "dft", "energy_above_hull_meV_per_atom": 7, "magnetic_order": "none"}, "notes_on_the_results": {"notes": ["The conductivity isn't settled, since at 600 K the calculated widths of its phonons are on average 16.0% of their frequencies, counting none as over 100%, and we trust this perturbation theory only up to 8%. Without four-phonon scattering, whose calculated rates are unsure once they are so high, the mean width would be 2.2%. The fitted force constants give no imaginary phonon.", "The solution itself came to 0.62 W/(m K), as a mean over directions. That and the figures below may be far off, and count as no values. In our tests, crystals that were too anharmonic mostly came out at 0.4 to 0.9 times their measured conductivities, but CuI at 4 times. The force constants were fitted to the forces in 140 randomly displaced supercells, with Born charges found by perturbation theory with r²SCAN.", "By direction, the solution came to 0.65 W/(m K) along a, 0.21 along b and 0.98 along c. The lowest isn't settled, since much of it is tunnelling between modes, which this method overestimates across weakly bound layers or chains.", "The heat capacity is 1.40 MJ/(m³ K). In displacements as large as classical thermal motion's, the cubic forces are 29% of the harmonic ones. The strongest bonds set that figure, which says little of a loosely held atom. Over all the modes, most of which carry little heat, the phonons' widths are on average 16.0% of their frequencies, and would be 2.2% without four-phonon scattering. Four-phonon collisions make 29% of the scattering of those that carry the heat.", "Half of the heat is carried by phonons below 54 cm⁻¹, and nine tenths below 303, in a spectrum that reaches 368 and whose widest gap runs from 187 to 250. Half is carried by free paths of over 3.7 nm, in modes that hold 3.1% of the heat capacity. Half is carried by phonons that are faster than 1.4 km/s, and half by those that live longer than 3.1 ps. These medians follow whichever modes still carry the heat, so more scattering can raise them.", "By frequency, in steps of 50 cm⁻¹ from zero, the shares of the heat are 48, 33, 6, 0, 0, 3 and 9%, with 1% above 350. By branch, counted from the lowest at each wavevector, the first 6 carry 26, 7, 4, 2, 4 and 2%, and the other 18 together 55%.", "These are the 8 modes with the largest shares of the heat on this mesh of 1,386 wavevectors, each with its number of equivalent wavevectors, its frequency, speed and lifetime, and their joint share: branch 1 at q = (1/9, 0, 0), ×2, 8 cm⁻¹, 1.6 km/s, 180 ps, 4.6%; branch 1 at q = (0, 0, 1/11), ×2, 7 cm⁻¹, 1.5 km/s, 200 ps, 3.8%; branch 1 at q = (1/9, 1/7, 1/11), ×8, 10 cm⁻¹, 1.5 km/s, 49 ps, 3.0%; branch 1 at q = (1/9, 1/7, 0), ×4, 8 cm⁻¹, 1.4 km/s, 80 ps, 2.4%; branch 2 at q = (0, 0, 1/11), ×2, 7 cm⁻¹, 1.5 km/s, 100 ps, 2.0%; branch 2 at q = (1/9, 0, 1/11), ×4, 12 cm⁻¹, 1.7 km/s, 45 ps, 1.9%; branch 3 at q = (1/9, 0, 0), ×2, 16 cm⁻¹, 3.0 km/s, 18 ps, 1.6%; branch 1 at q = (0, 1/7, 0), ×2, 7 cm⁻¹, 1.5 km/s, 65 ps, 1.3%. The modes nearest Γ also stand for the longer waves that the mesh misses, so their shares, and those of the lowest frequencies, depend on the mesh. The four-phonon rates are sampled at random, so the lifetime and share of a mode that is scattered mostly that way can be far off.", "It would be 112% higher without four-phonon scattering, the same with one isotope of each element, and 1% higher by relaxation times. The rise without four-phonon scattering is more than those collisions' share suggests, partly since it rests on modes with little other scattering, which are sampled coarsely. Tunnelling between modes gives 16% of it, or 0.10 W/(m K), which is left out of the shares of the heat above. Our own correction for the longest sound waves, which phono3py's mesh samples poorly, gives 8% of the conductivity. In grains of 100 nm, whose walls scatter every phonon, it is 0.51 W/(m K), or 82% as much. That includes 0.10 W/(m K) of tunnelling, which was calculated again with the walls' scattering added to the modes' widths. Of the heat in those grains, tunnelling aside, half is carried below 64 cm⁻¹ and nine tenths below 313, and the lowest three branches carry 24%. Tunnelling isn't calculated again for the mean values without four-phonon scattering and with one isotope of each element, but is held at 0.10 W/(m K).", "By the fitted force constants, the lowest optical mode at Γ is 28 cm⁻¹, moving the atoms mostly along c, with 100% of its kinetic energy on Au; and the lowest mode of the waves that double the cell, at q = (1/2, 1/2, 0), is 21 cm⁻¹, moving the atoms mostly along c, with 95% of its kinetic energy on Au. Under 40 cm⁻¹ the fit can be off by tens of cm⁻¹, and can hide a weak instability. A mode can be low because its atoms are heavy, so these shares needn't show which atom is held most loosely.", "At 600 K its phonons are strongly damped. Heat then also shifts their frequencies, which is left out, and can change the value by a third or more.", "A separate calculation of its harmonic spectrum, by frozen waves, found no imaginary mode at its own wavevectors.", "The remaining notes are on the crystal's structure and ground state.", "Learned potentials relaxed some other structures of this formula and put them higher, and DFT didn't calculate them, so one may still be lower."]}, "run_times": {"this_property": ["Drawing of randomly displaced supercells: 1 s on 4 vCPUs (AMD EPYC).", "r²SCAN+rVV10 single point, 130 runs: from 7 s (24 atoms, 12 k-points) to 18 s (40 atoms, 12 k-points) on 16 vCPUs (AMD EPYC), summing to 26 min.", "r²SCAN+rVV10 single point, 14 runs (24 atoms, 9 k-points): 18 to 22 s each on 4 vCPUs (AMD EPYC), summing to 4.6 min.", "r²SCAN DFPT permittivity and Born charges with their ground state (8 atoms, 5×5×5 k-mesh, 7×7×7 k-mesh for the density and further k-points of its own for the field's response): 47 s on 16 vCPUs (AMD EPYC).", "phono3py and FourPhonon, phonon Boltzmann transport with three-phonon scattering and randomly sampled four-phonon processes, after a fit of force constants to given forces (8 atoms, 1,386 three-phonon q-points): 5.5 min on 16 vCPUs (AMD EPYC).", "Together these used 8.8 vCPU-hours."]}}